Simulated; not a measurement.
{"title": "Br₂ breaking its Br–Br bond, on bare InAs(110)", "sort": "an etchant's dissociation", "process": "chemical etching, by neutral molecules or atoms in a vacuum, with no ions, light or solvent", "equation": "the surface + Br₂(g) → Br (on 1 As) + Br (on 1 In)", "notation": "A star marks an atom that is bound to the rest of the solid, a dot a dangling bond, and (g) one molecule or atom in the gas.", "surface": "bare InAs(110).", "molecules": ["Br₂, bromine"], "series": [{"series": "A molecule breaks one of its bonds on a bare surface (the surface: bare InAs(110))", "what_changes": "the etchant", "here": "Br₂"}, {"series": "A molecule breaks one of its bonds on a bare surface (the etchant: Br₂)", "what_changes": "the surface and its site", "here": "bare InAs(110)"}], "method": {"slab": "The slab was cut from the bulk crystal, with 5 atomic layers and a bare, relaxed back. The lowest 2 are held. For this record DFT relaxed all but the 24 held atoms of the slab's 60 (In₃₀As₃₀), in a periodic cell of 12.90 by 12.16 Å at 90° (1.57 nm²) that is 27.5 Å high. The cell's sides and the held atoms' places were set beforehand, with our DFT code, another plane-wave PAW code.", "dft": "Plane-wave PAW DFT in VASP 6.6.1, with a cutoff of 500 eV, a 2×2 mesh of k-points shifted from Γ by 0.5 and 0.5 of a step, Gaussian smearing of 0.01 eV and a dipole correction. Each gas is one molecule in a box, at the same cutoff. The PAW datasets are VASP's As_GW, As_d, Br_GW and In_d, whose projectors are applied in real space on slabs. Of an element's two, the one with the d shell as valence is for its atoms in the bonds that the search named, those that leave, those bound to N, O or F before the step, and a gas's. Structures were converged on r²SCAN+rVV10's own forces, to 0.03 eV/Å unless a doubt says otherwise, by our optimiser, in which a learned potential only chooses the next point. Each energy is then a single point from a fresh start, with its total moment held at a whole number. Where a closed shell on a slab had orbitals that polarise easily, or a narrow gap, a start with opposed moments was tried too, and a triplet if that won, if the gap was narrow or, in r²SCAN+rVV10, if one atom had filled and empty levels close together. A molecule with a small gap was tried at other total moments. Other methods began from r²SCAN+rVV10's moments, and on a slab kept an open shell's total. The lowest state is given, and that search can miss a lower one. The values in HSE06-D3(BJ), rev-vdW-DF2 and RPBE are such single points on r²SCAN+rVV10's structures, and not those methods' own minima or saddles. RPBE has no dispersion term, so can put a state that dispersion binds, as it does a large adsorbed molecule, far too high. Short launches in RPBE start each run, seed its spins, and print the charges of r²SCAN+rVV10's orbitals, which they then hold still. Their energies and forces, of which VASP can warn, aren't used. HSE06's exact exchange is on VASP's coarser grid (PRECFOCK = Fast), which by an estimate puts about 1% of such cases off by 0.02 to 0.05 eV, or over 10% of a small value.", "search": "Paths were searched with the potential PET-MAD (PET-MAD-S 1.6, learned from r²SCAN without spin), with D3(BJ) added. From 3 choices of reacting atoms it relaxed 110 poses with the bonds half made, tried to climb from 20 of them to saddles, and drove the bonds from 10 other starts, and found 14 paths, repeats included. The choices were of these sorts: with only Br drawn to In; with Br drawn to In and Br to As; with Br drawn to In and Br to In. 6 of the lowest paths were then tried in DFT. The record gives one that runs downhill from the gas if there is one, and otherwise the lowest, preferring those without side reactions. Each saddle has a negative curvature in DFT, and was followed down on both sides. A lower path, or another reaction altogether, may exist. Any barrier between the gas and the path's start wasn't searched for in DFT. Beside those counts, a second search from 39 new starts, with another learned potential, offered DFT two further paths. The lowest product was sought from poses of the whole gas, and then by 202 relaxations in another learned potential, with the fragments set down at random sites or as in like cases' products. DFT relaxed 2 of the forms that those searches gave. The times that are listed leave out those searches' runs on the potentials.", "zero_point_terms": "They are harmonic, from the vibrations of 6 atoms at and around the reacting bonds, with all the others held. DFT's are from central differences of 0.03 Å, which soften the turning of an X–H, so that a free H₂'s or HF's reads up to about 200i cm⁻¹. "}, "known_errors": ["This sort of step hasn't been checked against measurements. Where 17 saddles from the same search were set against experiments, mostly for small molecules on silicon and metals, r²SCAN+rVV10's energy from the gas was off by 0.38 eV on average (70% of their mean size), and too low in 16. These checks, and any counts of repeated searches, are from calculations in our DFT code, another code. The quickest 26 of 28 steps that were searched afresh in both codes had the same sort of outcome, though in one a search found only a part of the path. Their r²SCAN+rVV10 barriers and other energies differed by a mean 0.018 eV (under 2%), and by at most 0.05 eV but for two reaction energies (0.13 and 0.28 eV), whose searches probably found different products. The other 2 weren't compared.", "In a random 44 steps with a whole barrier, a harder search from another seed moved that by a mean 0.04 eV (3%), and lowered no highest saddle by over 0.05 eV, but in two it found only a barrier 0.3 or 0.5 eV (5 or 48%) higher. Of eight with a partial or stray path, it lowered one by 1.05 eV (75% of those barriers' mean). Of 11 with no barrier, it gave a saddle in one. ", "Energies are electronic ones, extrapolated to no smearing, with no zero-point, thermal or entropy terms and no spin–orbit coupling. They hold for this slab and coverage, and the slab's size wasn't varied for this case.", "The usual search tries only some starts, at nearby pairs of sites, so for a dissociation it can miss a much easier route, such as an attack from another side or by a farther atom."], "doubts": ["Some of these results are doubtful; see the notes after them."], "reacting_bonds": {"mechanism_searched": "One Br–Br bond parts. The halves were drawn towards open atoms of the surface, but are free to end anywhere, or to part further.", "site_and_mechanism": "with only Br drawn to In", "bonds_to_break": ["Br61–Br62"], "pairs_that_the_search_drew_together": ["In49–Br61"]}, "outcome": "One saddle was found on the path. The lowest product found is another form of Br (on 1 As) + Br (on 1 In).", "values": [{"quantity": "barrier", "definition": "The energy of the saddle less that of the path's start.", "eV": {"r²SCAN+rVV10": 0.06, "HSE06-D3(BJ)": 0.09, "rev-vdW-DF2": 0.03, "RPBE": 0.21}, "agreement": "The slab's 3 methods with dispersion span 0.06 eV.", "zero_point_term_to_add_eV": {"r²SCAN+rVV10": 0.0}}, {"quantity": "saddle's energy from the gas", "definition": "The energy of the saddle less that of the reactants apart. It's negative where the saddle lies below the gas's level.", "eV": {"r²SCAN+rVV10": -0.82, "HSE06-D3(BJ)": -0.74, "rev-vdW-DF2": -0.92, "RPBE": -0.16}, "agreement": "The slab's 3 methods with dispersion agree on the sign, and span 0.18 eV, or 22% of r²SCAN+rVV10's value. RPBE, without dispersion, has the same sign as r²SCAN+rVV10.", "zero_point_term_to_add_eV": {"r²SCAN+rVV10": 0.01}}, {"quantity": "reverse barrier", "definition": "The energy of the saddle less that of the path's end.", "eV": {"r²SCAN+rVV10": 1.65, "HSE06-D3(BJ)": 1.83, "rev-vdW-DF2": 1.39, "RPBE": 1.48}, "agreement": "The slab's 3 methods with dispersion span 0.44 eV, or 27% of r²SCAN+rVV10's value.", "zero_point_term_to_add_eV": {"r²SCAN+rVV10": -0.01}}, {"quantity": "adsorption energy", "definition": "The energy of the path's start less that of the reactants apart. It's negative where the gas binds, before it reacts. Only places near the reacting sites were searched.", "eV": {"r²SCAN+rVV10": -0.87, "HSE06-D3(BJ)": -0.84, "rev-vdW-DF2": -0.95, "RPBE": -0.36}, "agreement": "The slab's 3 methods with dispersion agree on the sign, and span 0.11 eV, or 13% of r²SCAN+rVV10's value. RPBE, without dispersion, has the same sign as r²SCAN+rVV10.", "zero_point_term_to_add_eV": {"r²SCAN+rVV10": 0.01}}, {"quantity": "reaction energy", "definition": "The energy of the path's end less that of the reactants apart. It's negative where the step releases energy. The product is the minimum in which this path ends, and may not be the lowest.", "eV": {"r²SCAN+rVV10": -2.46, "HSE06-D3(BJ)": -2.58, "rev-vdW-DF2": -2.31, "RPBE": -1.64}, "agreement": "The slab's 3 methods with dispersion agree on the sign, and span 0.27 eV, or 11% of r²SCAN+rVV10's value. RPBE, without dispersion, has the same sign as r²SCAN+rVV10.", "zero_point_term_to_add_eV": {"r²SCAN+rVV10": 0.02}}, {"quantity": "reaction energy to the lowest product found", "definition": "The energy of the same bond's splitting, to the lowest product of a separate search over sites and conformers, which a learned potential proposed and DFT relaxed. No path to that product was calculated. This case's series take this value. In it Br61 is bonded to In49; Br62 is bonded to As55.", "eV": {"r²SCAN+rVV10": -2.88, "HSE06-D3(BJ)": -3.01, "rev-vdW-DF2": -2.66, "RPBE": -2.04}, "agreement": "The slab's 3 methods with dispersion agree on the sign, and span 0.35 eV, or 12% of r²SCAN+rVV10's value. RPBE, without dispersion, has the same sign as r²SCAN+rVV10."}], "rate_constants": {"about": "log₁₀ of rates in s⁻¹ over one saddle at one site, by harmonic transition-state theory. Each takes its method's energies, and r²SCAN+rVV10's quantum vibrations of the atoms that the zero-point terms cover, with those under 50 cm⁻¹ raised to that. The spread is that of the methods with dispersion. It isn't the whole error, since tunnelling, other paths, anharmonic motion and the other atoms' entropy are left out. None is given where a barrier is too low for the theory, or from a molecule that the method binds by under 3kT. They haven't been checked against measurements, and aren't rates of growth or etching.", "tables": [{"of": "From the path's start over the saddle. The molecule can desorb instead, so this doesn't rank gases by how readily they react.", "rates": [{"celsius": 25, "log10_per_second": {"r²SCAN+rVV10": 11.4, "HSE06-D3(BJ)": 10.8, "rev-vdW-DF2": null, "RPBE": 8.9}}, {"celsius": 250, "log10_per_second": {"r²SCAN+rVV10": 11.8, "HSE06-D3(BJ)": 11.5, "rev-vdW-DF2": null, "RPBE": 10.4}}, {"celsius": 600, "log10_per_second": {"r²SCAN+rVV10": 12.1, "HSE06-D3(BJ)": 11.8, "rev-vdW-DF2": null, "RPBE": 11.2}}]}, {"of": "Backwards from the path's end over the saddle. ", "rates": [{"celsius": 25, "log10_per_second": {"r²SCAN+rVV10": -15.2, "HSE06-D3(BJ)": -18.4, "rev-vdW-DF2": -10.8, "RPBE": -12.4}, "spread_in_decades": 7.6}, {"celsius": 250, "log10_per_second": {"r²SCAN+rVV10": -3.2, "HSE06-D3(BJ)": -5.0, "rev-vdW-DF2": -0.7, "RPBE": -1.6}, "spread_in_decades": 4.3}, {"celsius": 600, "log10_per_second": {"r²SCAN+rVV10": 3.1, "HSE06-D3(BJ)": 2.0, "rev-vdW-DF2": 4.6, "RPBE": 4.1}, "spread_in_decades": 2.6}]}]}, "notes": ["In the potential, 6 of the 14 paths that were found reached the product with no saddle."], "states": {"about": "All of these are r²SCAN+rVV10's, unless a key names another method. An atom's number is its place in the cell, and a bonded neighbour is any atom within about 1.3 times the sum of the covalent radii, which at a saddle can be a mere contact. Energies count from the surface before the step, with any arriving gas far away. An imaginary wavenumber is from DFT's curvature along a direction that the optimiser's model gave, so its size is roughly a lower limit. A slab's gap and edges are those of the whole thin slab at its k-points, surface states and underside included, so they aren't the material's own. Those points omit Γ, so they can overstate even the slab's gap, and serve only to compare states. Where a molecule has no bound empty level, its LUMO is a state of its box. The dipole is the whole cell's, and is positive where its positive end is on top. Bader's charges are from VASP's smooth valence density, in basins that critic2 found, and in tests lay up to 0.23 e from those of our DFT code (about 6% of Si's, and 10% of H's). ", "in_order": [{"state": "the surface before the step", "is": "a minimum", "bonded_neighbours_Å": {"In49": "As43 2.60, As55 2.61, As59 2.61"}, "bader_charges_e": {"In49": 0.71}, "gap_eV": {"r²SCAN+rVV10": 1.68, "HSE06-D3(BJ)": 1.99}, "band_edges_from_the_vacuum_eV": {"r²SCAN+rVV10": {"highest_filled": -5.4, "lowest_empty": -3.72}, "HSE06-D3(BJ)": {"highest_filled": -5.54, "lowest_empty": -3.55}}, "dipole_e_Å": 0.0}, {"state": "the arriving gas", "is": "a molecule of Br₂", "lengths_Å": {"Br61–Br62": 2.29}, "bonded_neighbours_Å": {"Br61": "Br62 2.29", "Br62": "Br61 2.29"}, "bader_charges_e": {"Br61": 0.0, "Br62": 0.0}, "homo_lumo_gap_eV": {"r²SCAN+rVV10": 2.64, "HSE06-D3(BJ)": 3.7}}, {"state": "the path's start", "is": "a minimum", "energy_eV": -0.87, "lengths_Å": {"Br61–Br62": 2.52, "In49–Br61": 2.75}, "bonded_neighbours_Å": {"In49": "As55 2.60, As43 2.60, As59 2.73, Br61 2.75", "Br61": "Br62 2.52, In49 2.75, As59 2.88", "Br62": "Br61 2.52"}, "bader_charges_e": {"In49": 0.8, "Br61": -0.17, "Br62": -0.26, "sum over the atoms from the gas": -0.43}, "gap_eV": {"r²SCAN+rVV10": 1.17, "HSE06-D3(BJ)": 1.53}, "dipole_e_Å": -0.42, "other_bonds_since_the_reactants": "As59–Br61 formed"}, {"state": "the saddle", "is": "a saddle", "energy_eV": -0.82, "lengths_Å": {"Br61–Br62": 2.6, "In49–Br61": 2.67}, "bonded_neighbours_Å": {"In49": "As55 2.60, As43 2.61, As59 2.77, Br61 2.67", "Br61": "Br62 2.60, In49 2.67, As59 2.89", "Br62": "Br61 2.60"}, "bader_charges_e": {"In49": 0.82, "Br61": -0.21, "Br62": -0.3, "sum over the atoms from the gas": -0.52}, "gap_eV": {"r²SCAN+rVV10": 1.0, "HSE06-D3(BJ)": 1.33}, "dipole_e_Å": -0.37, "other_bonds_since_the_reactants": "As59–Br61 formed"}, {"state": "the path's end", "is": "a minimum", "energy_eV": -2.46, "lengths_Å": {"Br61–Br62": 3.71, "In49–Br61": 2.55}, "bonded_neighbours_Å": {"In49": "Br61 2.55, As59 2.65, As55 2.66, As43 2.69", "Br61": "In49 2.55", "Br62": "As56 2.35"}, "bader_charges_e": {"In49": 0.92, "Br61": -0.59, "Br62": -0.35, "sum over the atoms from the gas": -0.94}, "gap_eV": {"r²SCAN+rVV10": 1.62, "HSE06-D3(BJ)": 1.96}, "dipole_e_Å": -0.4, "other_bonds_since_the_reactants": "As56–Br62 formed"}]}, "structures": {"about": "Positions in Å of the reacting groups and the atoms that hold them, with the vacuum along +z. The minima and saddles are r²SCAN+rVV10's. The slab is periodic in its plane, so two bonded atoms may be printed a cell apart.", "the path's start": "As43 4.28 -1.53 12.69; In49 4.35 0.40 14.43; As55 6.44 1.77 15.15; As56 6.44 -4.34 15.15; As59 2.10 1.79 15.15; Br61 2.93 -0.60 16.55; Br62 3.80 -2.48 17.99", "the saddle": "As43 4.28 -1.51 12.71; In49 4.33 0.48 14.40; As55 6.43 1.82 15.14; As56 6.48 -4.41 15.16; As59 2.05 1.85 15.15; Br61 2.97 -0.56 16.45; Br62 4.52 -2.53 17.15", "the path's end": "As43 4.29 -1.45 12.80; In49 4.22 0.25 14.89; As55 6.41 1.72 15.21; As56 6.52 -4.77 14.63; As59 2.13 1.85 15.13; Br61 3.73 -1.29 16.86; Br62 6.83 -3.28 16.42"}, "notes_on_the_results": {"doubts": ["One of the potential's lowest adsorbed complexes reacted as DFT relaxed it, by this step or another, so there may be a way with no barrier.", "At the saddle none of the step's own bonds is clearly forming or breaking: each is either well beyond a bond's length or little changed by the unstable mode, in which Br62 moves most. So it's either a very loose saddle or that of another motion on the way, such as a group's turning. Values that rest on it are this path's, and a better path may lie lower."]}, "run_times": ["search for the step's paths with the learned potential PET-MAD and D3(BJ) (62 atoms): 1,043 s on 16 vCPUs (AMD EPYC).", "starts for a second search with the learned potential PET-MAD and D3(BJ) (62 atoms): 192 s on 8 vCPUs (AMD EPYC).", "searches for saddles and their ends with a learned potential, and not DFT (62 atoms): 17 s on one shared H100.", "single points on a second search's paths with the learned potential PET-MAD and D3(BJ) (62 atoms): 29 s on 4 vCPUs (Intel Xeon).", "r²SCAN+rVV10 relaxation in VASP, with the learned potential PET-MAD choosing the steps, 6 runs (60 to 62 atoms): 763 to 6,544 s each on 32 vCPUs (AMD EPYC, Intel Xeon).", "r²SCAN+rVV10 single point in VASP, after a rough start in RPBE, 9 runs (60 to 62 atoms): 527 to 5,119 s each on 32 vCPUs (AMD EPYC, Intel Xeon).", "r²SCAN+rVV10 relaxation of a molecule in VASP, with the learned potential PET-MAD choosing the steps (2 atoms): 223 s on 8 vCPUs (AMD EPYC).", "r²SCAN+rVV10 single point of a molecule in VASP, after a rough start in RPBE (2 atoms): 199 s on 8 vCPUs (AMD EPYC).", "r²SCAN+rVV10 search for saddles and their ends in VASP, with the learned potential PET-MAD choosing the steps (62 atoms): 31,706 s on 32 vCPUs (AMD EPYC).", "rev-vdW-DF2 single point in VASP, after a rough start in RPBE, 5 runs (60 to 62 atoms): 762 to 1,449 s each on 32 vCPUs (AMD EPYC, Intel Xeon).", "RPBE single point in VASP, after a rough start in RPBE, 5 runs (60 to 62 atoms): 471 to 1,134 s each on 32 vCPUs (AMD EPYC, Intel Xeon).", "HSE06-D3(BJ) single point in VASP, after a rough start in RPBE, 5 runs (60 to 62 atoms): 5,217 to 19,675 s each on 32 vCPUs (AMD EPYC, Intel Xeon).", "rev-vdW-DF2 single point of a molecule in VASP, after a rough start in RPBE (2 atoms): 129 s on 8 vCPUs (Intel Xeon).", "RPBE single point of a molecule in VASP, after a rough start in RPBE (2 atoms): 41 s on 8 vCPUs (AMD EPYC).", "HSE06-D3(BJ) single point of a molecule in VASP, after a rough start in RPBE (2 atoms): 54 s on 8 vCPUs (Intel Xeon).", "r²SCAN+rVV10 force constants by finite differences in VASP, 4 runs (60 to 62 atoms): 5,547 to 8,221 s each on 32 vCPUs (AMD EPYC, Intel Xeon).", "r²SCAN+rVV10 force constants by finite differences in VASP (2 atoms): 281 s on 8 vCPUs (AMD EPYC)."]}